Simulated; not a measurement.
{"formula": "ZnCN2", "space_group": "I-42d", "property": "point defect", "of": {"defect": "Cu on Zn's site"}, "method": {"name": "r²SCAN supercell at one k-point, searched from several starting structures in PBEsol, relaxed in VASP, given its energies by single points in our DFT code, corrected for its size, and set against HSE06's band edges, with VASP's changes of energy in a larger supercell of 160 atoms", "program": "VASP 6.6.1 for the supercells' structures, with our DFT code for their energies, our DFT code for the band edges and the permittivity, and pydefect 0.10.1 for the correction", "known_error": "Twenty-four acceptors' levels were 0.26 eV from measured ones on average, and mostly too deep; formation energies were 0.5 eV off for Schottky and Frenkel pairs, nearly all in halides, and a like calculation of neutral oxygen vacancies was 0.8 eV off; those tests had no larger supercell, with which 21 acceptors' error fell from 0.22 to 0.16 eV. All those tests but the oxygen vacancies' had VASP's energies for the supercells, and not our DFT code's. The cells weren't relaxed again in our DFT code, which would usually change the energies only slightly. A capture's relaxation and emission peak are more sensitive to that."}, "notes": ["Charges from +1 to −3 were calculated, in a supercell of 64 atoms whose images lie 10.3 Å apart. There, at one mean-value k-point, away from Γ, VASP relaxed 20 defect structures with PBEsol, and then, with r²SCAN, the best at each charge that the defect held. A relaxation stops, often at its first step in the second functional, once it is predicted to gain under 4 meV more in the first or 8 meV in the second, and that gain is counted. One that runs out of steps may have up to 50 meV left. The size correction (after Kumagai and Oba) uses a static permittivity of 5.7 to 8.7 by axis.", "Where Cu has a partly filled d or f shell, its levels are less sure, since r²SCAN misplaces such a shell.", "Each charge's spin was chosen in PBEsol, at a k-point that splits degenerate levels, so a higher one may be the true one. Only the nearest neighbours are listed, so longer bonds may be left out. HSE06 often makes so wide a gap too narrow, by a few tenths of an eV or, in the widest, by over 2 eV, so levels may lie further from one edge or both than is given, and one just inside the true gap may be missed. The edges' error also passes into the formation energies of charged states, and of those with a shallow or localised carrier.", "The remaining notes are on the crystal's structure and ground state.", "The gap in r²SCAN is typically 20 to 30% too narrow, by our tests."], "caution": "Some of these results are doubtful; see the notes after them.", "structure": {"cell": {"a": 8.786, "c": 5.411}, "sites": [["Zn", "8d", 0.0464, 0.25, 0.125], ["C", "8d", 0.5685, 0.25, 0.125], ["N", "16e", 0.0723, 0.6912, 0.4202]], "relaxed_in": "r²SCAN", "starting_structure": "a measured one from the Crystallography Open Database"}, "values": {"host_band_gap_eV": 4.9, "stable_charges": [1, 0, -1], "transition_levels": [{"charges": "+1/0", "above_valence_band_eV": 0.6, "below_conduction_band_eV": 4.3}, {"charges": "0/-1", "above_valence_band_eV": 2.22, "below_conduction_band_eV": 2.68}], "formation_energy_with_fermi_level_at_valence_band_top_eV": {"+1": 2.0, "0": 2.6, "-1": 4.83, "-3": null}, "formation_energy_with_fermi_level_in_mid_gap_eV": 2.38, "growth_for_these_energies": {"chemical_potentials_from_elements_at_0_K_eV": {"Cu": -0.38, "Zn": 0.0}, "in_equilibrium_with": ["elemental C", "elemental Zn", "solid CuZn₇ from Alexandria"]}, "unpaired_electrons": {"+1": 2, "0": 1, "-1": 0}, "capture_of_a_carrier": {"charge_before": 0, "captures": "electron", "zero_phonon_line_eV": 2.68, "relaxation_energy_eV": 0.45, "mean_phonon_energy_meV": 100, "huang_rhys_factor": null, "classical_barrier_to_nonradiative_capture_eV": null, "emission_peak_if_radiative_eV": 2.22, "emission_width_at_300_K_eV": 0.51}}, "ground_state": {"method": "r²SCAN", "program": "our DFT code", "energy_above_hull_meV_per_atom": 0, "magnetic_order": "none"}, "notes_on_the_results": {"notes": ["Aligned by the mean electrostatic potential, HSE06's valence-band top lies 0.58 eV below r²SCAN's, and its conduction-band bottom 0.44 eV above r²SCAN's, whose gap is 3.89 eV with the supercell's settings. Unless it is said below, a deep level stays put while those edges move, so its depth changes by that edge's shift.", "The formation energies and levels are from single points in our DFT code with r²SCAN, at the same k-point, on the structures that VASP relaxed: the perfect cell's and the defect's at charges of +1, 0, −1, −2 and −3. The elements' energies are our DFT code's too, as the chemical potentials are. The structures, the spins, the orbitals that decide which states count, the trapped hole's binding, the changes in the larger supercell and the relaxation that follows a capture are VASP's. So are r²SCAN's own gap and band edges above, and the energy by which the perfect crystal traps a carrier, which therefore compares only roughly with the energies here.", "With r²SCAN, VASP also relaxed the states that are stable or nearly so in a larger supercell, of 160 atoms whose images lie 13.6 Å apart, and corrected them likewise. That changed their energies by −0.07 eV at +1, −0.01 eV at 0, 0.00 eV at −1 and +0.62 eV at −3. The results include those changes, while the structures, the relaxation that follows a capture and any other state's energy are the first cell's. Counting from the valence-band top, the first cell alone gave (+1/0) at 0.54 eV; (0/−1) at 2.20 eV.", "At a charge of −1, it has 4 N at 2.00 to 2.11 Å, where Zn had 4 N at 1.98 to 2.03 Å. At a charge of 0, with one unpaired electron and 57% of the atoms' spin on one Cu, it has 4 N at 1.94 to 2.06 Å, where Zn had 4 N at 1.98 to 2.03 Å. At a charge of +1, with two unpaired electrons and 36% of the atoms' spin on one Cu, it has 4 N at 1.93 to 2.00 Å, where Zn had 4 N at 1.98 to 2.03 Å.", "By these energies the crystal can't form from N₂ at 1000 K and 1 bar (−1.03 eV for N), so the growth that needs the least of that gas is taken, whether or not it is the best.", "At a charge of 0 the defect can capture an electron from the conduction-band bottom, which frees 2.68 eV. The atoms then move, by 1.6 amu^½ Å in mass-weighted distance, and give 0.45 eV to phonons, so the emission peaks at 2.22 eV. Of that relaxation, 0.26 eV is the correction for the cell's size, mostly for the ions' polarisation beyond it. The motion and its forces are only those within the cell. By the forces that set off that motion, the phonons' mean energy is 100 meV. That makes the band 0.50 eV wide at half its height in the cold, and 0.51 eV at 300 K. The classical barrier to capture and the Huang–Rhys factor are too sensitive to the small forces that were left on the initial structure to be given. Any error in HSE06's gap passes into these energies. Stiff modes rule the phonons' mean energy, so a Huang–Rhys factor made from it would be a lower bound. The electron is taken from its band's edge, though by this method it first traps itself in this crystal, by 0.37 eV, which would lower the zero-phonon line by as much. In our tests in GaN, this method's emission peaks were 0.15 to 0.9 eV too low.", "These further numbers aren't settled. At a charge of −2 the search for a trapped hole found one that is bound, but only 24% of it lies on its leading atom.", "With the Fermi level near enough to the conduction-band bottom its energy may be below zero, and if so it would form until it had pushed the Fermi level back.", "At one or more charges, the potentials at the distant atoms, on which the correction for the supercell's size is aligned, disagree among themselves. So that correction is unusually uncertain there, and the values that it's likeliest to spoil aren't given.", "The remaining notes are on the crystal's structure and ground state.", "Learned potentials relaxed some other structures of this formula and put them higher, and DFT didn't calculate them, so one may still be lower."]}, "run_times": {"this_property": ["Our DFT code, r²SCAN single point, 7 runs: from 4 s (16 atoms, 45 k-points) to 1.9 min (64 atoms, 1 k-point, spin-polarised, charged cell) on 4 vCPUs, summing to 7.3 min.", "Our DFT code, HSE06 single point with band energies (16 atoms, 45 k-points, bands at 4 k-points): 52 s on 16 vCPUs (AMD EPYC).", "Our DFT code, r²SCAN single point with band energies (16 atoms, 6×6×6 k-mesh, bands at 4 k-points): 13 s on 4 vCPUs (AMD EPYC).", "Our DFT code, r²SCAN DFPT Γ-point phonons, permittivity and Born charges with their ground state (16 atoms, 45 k-points, further k-points of its own for the field's response): 22 s on 16 vCPUs (AMD EPYC).", "pydefect, finite-size charge corrections, 35 runs: 2 to 3 s each on 4 vCPUs, summing to 83 s.", "Its runs, timed or not, include those on the perfect crystal, and any on an element, but not those behind its hull of competing phases."]}}